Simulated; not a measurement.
{"formula": "Cs3MnH6", "space_group": "Fm-3m", "property": "magnetocrystalline anisotropy and orbital moments", "method": {"name": "r²SCAN with spin–orbit coupling, by second variation with a local stand-in for r²SCAN's exchange–correlation kernel in the spins' response", "program": "dft", "known_error": "We haven't tested its orbital moments against measurements."}, "notes": ["Orbital moments are means over a site's atoms, within atomic spheres, in second variation, and positive where parallel to the atom's spin.", "The finest k-mesh has 216 points, with 116 empty bands and a smearing of 0.1 eV.", "The remaining notes are on the crystal's structure and ground state.", "r²SCAN can give a metal moments that are too large, or that the real one lacks, and can choose the wrong order."], "structure": {"cell": {"a": 9.29}, "sites": [["Cs", "4a", 0, 0, 0], ["Cs", "8c", 0.25, 0.25, 0.25], ["Mn", "4b", 0.5, 0.5, 0.5], ["H", "24e", 0.3106, 0, 0]], "relaxed_in": "r²SCAN", "starting_structure": "a calculated one from the Alexandria database"}, "values": {"anisotropy_constant_MJ_per_m3": null, "spin_magnetisation_T": 0.23, "orbital_moments_μB": {"spins along a": {"Mn": -0.005}}}, "ground_state": {"method": "r²SCAN", "program": "dft", "energy_above_hull_meV_per_atom": 49, "magnetic_order": "ferromagnetic"}, "notes_on_the_results": {"notes": ["Spin–orbit coupling is added to the collinear state by second variation. In r²SCAN the spin moments within atomic spheres are Mn 3.00 μB.", "The crystal and its order are cubic, so to second order in the coupling no direction is favoured. The fourth-order constant that is left isn't calculated. In a metal it is usually some hundredths of a MJ/m³, but can be much more where an atom has a large orbital moment."]}, "run_times": {"this_property": ["r²SCAN single point with force-theorem magnetic anisotropy (10 atoms, 6×6×6 k-mesh, spin-polarised): 50 s on 4 vCPUs (Intel Xeon)."]}}